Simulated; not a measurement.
{"formula": "BeF2", "space_group": "P6_222", "property": "refractive index and optical absorption", "method": {"name": "r²SCAN by independent particles, moved to HSE06's gap, without excitons, local fields, phonons or spin–orbit coupling", "program": "dft", "known_error": "In our tests on 54 crystals with direct gaps over 1.2 eV, it missed the refractive index measured below the gap by 3% on average, while Abbe numbers were about a quarter too high, and absorption near the edge was often only half the measured."}, "notes": ["The onsets rest on HSE06's gap, which is too narrow in such halides, and leave out excitons, which lower a real edge and so take back part of that error. In our tests on five, that gap lay from 1.5 eV under the measured edge of absorption to 0.3 above it.", "The remaining notes are on the crystal's structure and ground state.", "A real form can lie above another if it is made at high pressure or temperature. DFT can also misrank two forms, as r²SCAN puts rutile above anatase, and hcp Co above bcc.", "The gap of a halide in r²SCAN is typically 25 to 35% too narrow, by our tests."], "caution": "The crystal's structure or ground state is in some doubt; see the notes after the results.", "values": {"refractive_index_at_long_wavelengths": 1.3, "electronic_permittivity": 1.68, "refractive_index_at_589_nm": 1.3, "birefringence_at_long_wavelengths": 0.001, "birefringence_at_589_nm": 0.001, "abbe_number": 150, "onset_of_direct_absorption_at_1_per_μm_eV": 11.17, "onset_above_band_gap_eV": 0.74, "onset_of_direct_absorption_at_10_per_μm_eV": 11.53, "direct_absorption_at_589_nm_per_μm": 0, "efficiency_of_an_ideal_solar_cell_0.5_μm_thick_by_direct_absorption_percent": 0.0}, "measured": ["Measured on BeF2 (phase not stated): refractive index 1.328 (at 589 nm).", "Measured on BeF2 (amorphous): refractive index 1.275 (at 589 nm).", "Measured on BeF2 (amorphous, glass): refractive index 1.27 (at 589 nm)."], "structure": {"cell": {"a": 4.862, "c": 5.33}, "sites": [["Be", "3c", 0.5, 0, 0], ["F", "6j", 0.2093, 0.4186, 0.5]], "relaxed_in": "r²SCAN", "starting_structure": "a calculated one from the Materials Project"}, "ground_state": {"method": "r²SCAN", "program": "dft", "energy_above_hull_meV_per_atom": 10, "magnetic_order": "none"}, "notes_on_the_results": {"notes": ["Every transition is moved up by 1.47 eV, which makes the least direct gap 10.50 eV, as in HSE06. The band gap in HSE06 is 10.43 eV, and without phonons nothing is absorbed between the two.", "The transition across r²SCAN's least direct gap, at Γ, is forbidden or nearly so: its Kane energy 2|p|²/m is under 0.01 eV. The first transition at that point whose mean Kane energy is 1 eV or more lies 0.67 eV higher.", "Direct absorption that is under 1 per μm, but can still matter in a thick piece, begins at the least direct gap of 10.50 eV.", "The polarisations' onsets lie close together: their spread, from where one reaches 1 per μm to where all do, is 0.02 eV.", "Up to 18 eV, the mean ε₂, smoothed, has a peak of 1.4 at 17.3 eV.", "The remaining notes are on the crystal's structure and ground state.", "The crystal lies 10 meV per atom above another structure of this formula, a measured one (COD 4324085) in space group P3_121."]}, "run_times": {"this_property": ["HSE06 single point with band energies (9 atoms, 4×4×4 k-mesh, bands at 3 k-points): 12 s on 16 vCPUs (AMD EPYC).", "r²SCAN single point with independent-particle optics, 2 runs (9 atoms, 6×6×6 k-mesh): 6 s (1 k-point for the optics, 23 empty bands) and 87 s (32 empty bands) on 4 vCPUs (AMD EPYC).", "Together these used 9.4 vCPU-minutes."]}}